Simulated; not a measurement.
{"formula": "Rb4PrAc3O8", "space_group": "R-3m", "property": "effective masses", "method": {"name": "r²SCAN without spin–orbit coupling or phonons, as the bare bands' conductivity masses, averaged over each edge's carriers at 300 K", "program": "Our DFT code and BoltzTraP2 26.3.1", "known_error": "We have no test with 4f electrons in the core, and in our tests against HSE06 with spin–orbit coupling, r²SCAN's mean masses were 8% off for the electrons of 12 semiconductors and 13% off for the holes of nine, which were mostly too light."}, "notes": ["A carrier's mass is the harmonic mean over directions.", "The distance to the next band is the least at one k-point, among the states within 0.1 eV of the edge.", "Spin–orbit coupling on its heavy atoms can change the masses markedly.", "Real 4f levels, which are left out, can lie within the gap, and then take the place of a band edge.", "The calculated cell is nearly 4 copies of a smaller one. That folds the bands, so the next band can be the same one, brought from another wavevector.", "The remaining notes are on the crystal's structure and ground state.", "Pr is calculated as trivalent, with its 4f electrons held in the core, so their moment and levels are left out. Its PAW file is pslibrary's, regenerated with an added f projector that was set by agreement with VASP.", "Pr's filled 4f level can really lie above the anions' bands, and narrow the gap greatly.", "The gap in r²SCAN is usually too narrow, unless a real 4f level lies inside it.", "With spin–orbit coupling a gap in r²SCAN is usually too narrow, so it needn't be nearer the real one than the gap without.", "The ground state's values with spin–orbit coupling are our DFT code's without it, plus the changes that VASP finds in r²SCAN, since our DFT code can't add it with our PAW files that hold 4f electrons in the core."], "caution": "The crystal's structure or ground state is in some doubt; see the notes after the results.", "structure": {"cell": {"a": 7.656, "c": 19.735}, "sites": [["Rb", "3a", 0, 0, 0], ["Rb", "9e", 0.5, 0, 0], ["Pr", "3b", 0, 0, 0.5], ["Ac", "9d", 0.5, 0, 0.5], ["O", "6c", 0, 0, 0.2292], ["O", "18h", 0.1624, 0.8376, 0.5618]], "relaxed_in": "r²SCAN", "starting_structure": "a calculated one from the Alexandria database"}, "values": {"electron_mass_mₑ": 0.48, "electron_masses_by_direction_mₑ": {"in the ab plane": 0.47, "along c": 0.49}, "electron_density_of_states_mass_mₑ": 0.47, "effective_density_of_conduction_states_at_300_K_per_cm3": 8.1e+18, "distance_to_the_next_conduction_band_eV": 0.05, "hole_mass_mₑ": 1.6, "hole_masses_by_direction_mₑ": {"in the ab plane": 1.3, "along c": 2.9}, "hole_density_of_states_mass_mₑ": 2.6, "effective_density_of_valence_states_at_300_K_per_cm3": 1.1e+20, "distance_to_the_next_valence_band_eV": 0.0}, "ground_state": {"method": "r²SCAN", "program": "our DFT code", "energy_above_hull_meV_per_atom": 5, "magnetic_order_without_4f_moments": "none"}, "notes_on_the_results": {"notes": ["Two bands meet at the valence top, to within 5 meV.", "The remaining notes are on the crystal's structure and ground state.", "The ground state's band edges weren't searched for again with spin–orbit coupling, so its gap with that may be too wide."]}, "run_times": {"this_property": ["Our DFT code, r²SCAN single point with band energies (16 atoms, 3×3×3 k-mesh, bands at 28 k-points): 9 s on 4 vCPUs (AMD EPYC).", "Our DFT code, r²SCAN single point with band energies, 4 runs (16 atoms, 3×3×3 k-mesh): from 7 s (bands at 59 k-points) to 21 s (bands at 320 k-points) on 16 vCPUs, summing to 67 s.", "BoltzTraP2, band interpolation and Boltzmann transport (16 atoms, 13 bands, 198 irreducible k-points): 7 s on 4 vCPUs (Intel Xeon).", "Together these used 19 vCPU-minutes."]}}